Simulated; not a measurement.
{"formula": "Ti3TeS8", "space_group": "R-3m", "property": "effective masses", "method": {"name": "r²SCAN+rVV10 without spin–orbit coupling or phonons, as the bare bands' conductivity masses, averaged over each edge's carriers at 300 K", "program": "The DFT code and BoltzTraP2 26.3.1", "known_error": "In our tests against HSE06 with spin–orbit coupling, r²SCAN's mean masses were 8% off for the electrons of 12 semiconductors and 13% off for the holes of nine, which were mostly too light."}, "notes": ["A carrier's mass is the harmonic mean over directions.", "The distance to the next band is the least at one k-point, among the states within 0.1 eV of the edge.", "Coordinates of k are in the reciprocal axes of the conventional cell.", "The remaining notes are on the crystal's structure and ground state.", "Without spin–orbit coupling, a narrow gap in r²SCAN+rVV10 of a compound of Sb, Te, Hg or Tl can be too wide as well as too narrow."], "values": {"electron_mass_mₑ": 0.74, "electron_masses_by_direction_mₑ": {"in the ab plane": 0.55, "along c": 2.4}, "electron_density_of_states_mass_mₑ": 1.3, "effective_density_of_conduction_states_at_300_K_per_cm3": 3.7e+19, "conduction_bottom_at": "Γ", "distance_to_the_next_conduction_band_eV": 0.0, "hole_mass_mₑ": 1.2, "hole_masses_by_direction_mₑ": {"in the ab plane": 0.8, "along c": 9.3}, "hole_density_of_states_mass_mₑ": 6.3, "effective_density_of_valence_states_at_300_K_per_cm3": 3.9e+20, "valence_top_at": "zone-boundary point k = (0, 0.5, 1)", "distance_to_the_next_valence_band_eV": 0.4}, "structure": {"cell": {"a": 7.069, "c": 17.687}, "sites": [["Ti", "9d", 0.5, 0, 0.5], ["Te", "3b", 0, 0, 0.5], ["S", "6c", 0, 0, 0.2442], ["S", "18h", 0.1582, 0.8418, 0.0871]], "relaxed_in": "r²SCAN+rVV10", "starting_structure": "a calculated one from the Alexandria database"}, "ground_state": {"method": "r²SCAN+rVV10", "program": "dft", "energy_above_hull_meV_per_atom": 60, "magnetic_order": "none"}, "notes_on_the_results": {"notes": ["Two bands meet at the conduction bottom.", "The remaining notes are on the crystal's structure and ground state.", "The crystal's relaxation began in space group C2/m with 12 atoms in the primitive cell, and ended within 0.03 Å of the higher symmetry of space group R-3m."]}, "run_times": {"this_property": ["r²SCAN+rVV10 single point with band energies, 6 runs (12 atoms, 108 k-points): from 13 s (bands at 57 k-points) to 24 s (bands at 320 k-points) on 16 vCPUs (AMD EPYC), summing to 1.7 min.", "BoltzTraP2, band interpolation and Boltzmann transport (12 atoms, 6 bands, 766 irreducible k-points): 38 s on 4 vCPUs (AMD EPYC).", "Together these used 29 vCPU-minutes."]}}